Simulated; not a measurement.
{"formula": "Cs2Ag2TiS4", "space_group": "P4_2/mcm", "property": "electric field gradients and quadrupole couplings", "method": {"name": "r²SCAN+rVV10", "program": "dft", "known_error": "In our tests on 74 crystals, 83 quadrupole couplings of various elements lay typically 10% from the measured ones, and within 25% four times in five, though small ones can be far off."}, "notes": ["The gradients are for atoms at rest. Vzz is the tensor's principal value of largest size. A coupling is the size of eQVzz/h, for the isotope's tabulated quadrupole moment Q (Stone, IAEA, INDC(NDS)-0833, 2021).", "The remaining notes are on the crystal's structure and ground state.", "r²SCAN+rVV10 puts Cu's and Ag's filled d levels too high, so such a compound's gap is typically 0.6 to 1.1 eV too narrow, and can close."], "values": {"sites": {"Cs": {"Vzz_1e21_V_per_m2": -2.94, "asymmetry": 0.53, "isotope": "133Cs", "quadrupole_coupling_size_MHz": 0.244, "highest_NQR_line_MHz": 0.051}, "Ag": {"Vzz_1e21_V_per_m2": -4.76, "asymmetry": 0.38}, "Ti": {"Vzz_1e21_V_per_m2": -1.35, "asymmetry": 0.0, "Vzz_axis": "along c", "isotope": "49Ti", "quadrupole_coupling_size_MHz": 8.08, "highest_NQR_line_MHz": 1.73}, "S": {"Vzz_1e21_V_per_m2": 4.63, "asymmetry": 0.56, "isotope": "33S", "quadrupole_coupling_size_MHz": 7.78, "highest_NQR_line_MHz": 4.08}}}, "structure": {"cell": {"a": 6.005, "c": 13.597}, "sites": [["Cs", "4i", 0.2714, 0.2714, 0], ["Ag", "4e", 0, 0.5, 0.25], ["Ti", "2b", 0, 0, 0.25], ["S", "8o", 0.2158, 0.2158, 0.3513]], "relaxed_in": "r²SCAN+rVV10", "starting_structure": "a measured one from the Crystallography Open Database"}, "ground_state": {"method": "r²SCAN+rVV10", "program": "dft", "energy_above_hull_meV_per_atom": 0, "magnetic_order": "none"}, "run_times": {"this_property": ["r²SCAN+rVV10 single point with electric field gradients (18 atoms, 72 k-points): 25 s on 4 vCPUs (AMD EPYC)."]}}